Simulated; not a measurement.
{"formula": "KTlIrF6", "space_group": "P-31c", "property": "band gap", "method": {"name": "HSE06, without phonons or spin–orbit coupling", "program": "The DFT code (and the DFT code for the ground state's spin–orbit coupling)", "known_error": "In our one test on a magnet of a 4d or 5d metal HSE06's gap was about 2 eV wider than the measured one, and in 44 magnetic insulators of 3d metals it missed by 0.7 eV on average."}, "notes": ["Spin–orbit coupling, which is left out, may change this gap.", "HSE06's band edges were sought on its k-mesh, at points where the ground state's bands lie at or near their edges, and where its own levels pointed to a narrower gap. So a place that symmetry doesn't fix is usually taken from those bands, and is only rough.", "An atomic sphere holds only a third to three quarters of a 4d or 5d ion's spin.", "Coordinates of k are in the reciprocal axes of the conventional cell.", "The remaining notes are on the crystal's structure and ground state.", "The magnetic orders were compared without spin–orbit coupling, which is strong on Ir, and can change which is lowest.", "r²SCAN can choose the wrong magnetic order, or give one to a crystal that really has none."], "caution": "The crystal's structure or ground state is in some doubt; see the notes after the results.", "values": {"band_gap_eV": 2.06, "gap_type": "indirect", "valence_top_at": "near k = (0.61, −0.3, 0.28)", "conduction_bottom_at": "Γ", "least_direct_gap_eV": 2.1, "least_direct_gap_at": "near k = (0.61, −0.3, 0.28)", "band_gap_with_spin_orbit_eV": null, "sizes_of_the_largest_moments_within_atomic_spheres_μB": {"Ir": 0.54}}, "structure": {"cell": {"a": 6.486, "c": 9.062}, "sites": [["K", "2c", "1/3", "2/3", 0.25], ["Tl", "2b", 0, 0, 0], ["Ir", "2d", "2/3", "1/3", 0.25], ["F", "12i", 0.0819, 0.4162, 0.6319]], "relaxed_in": "r²SCAN", "starting_structure": "a calculated one from the Alexandria database"}, "ground_state": {"method": "r²SCAN", "program": "The DFT code, and the DFT code for spin–orbit coupling, in r²SCAN's locally collinear form", "energy_above_hull_meV_per_atom": 44, "band_gap_eV": 0.53, "band_gap_with_spin_orbit_eV": 0.71, "magnetic_order": "antiferromagnetic", "kind_of_order_is_decided_in_this_method": false}, "notes_on_the_results": {"notes": ["HSE06 with spin–orbit coupling isn't set up here for magnets. The change that the coupling makes in r²SCAN would leave a gap of 2.21 eV, but what it does to this partly filled shell there needn't hold in HSE06.", "The remaining notes are on the crystal's structure and ground state.", "The magnetic order is undecided, since the lowest states are too close to rank with confidence.", "The gap depends on the order: in r²SCAN and on the same k-points, another state, with a net moment of 1.0 μB per formula unit, has a gap that is 0.09 eV narrower.", "A distortion to a lower symmetry strains the crystal by up to 0.7% and shifts atoms by up to 0.07 Å, which is averaged out in the structure that is given.", "Spin–orbit coupling takes the ground state's largest spin moment from 0.52 to 0.03 μB.", "The two runs' gaps are 0.71 eV with the coupling and 0.56 eV without it. The gap with the coupling is given as it stands, so its difference from the ground state's own gap includes the change of PAW data. The spins' common axis was held where it started, and another may be lower in energy.", "With spin–orbit coupling, Ir's spin density can point many ways within each atom, and r²SCAN has no unique form for that. The run with it takes the locally collinear form, which follows the spin's direction at each point. The gap and Ir's spin can depend strongly on that choice, and on the code. The projected form, which is the DFT code's default and takes only the spin along one axis, tends to give narrower gaps, and the multicollinear form wider ones. None is known to be the most accurate."]}, "run_times": {"this_property": ["HSE06 single point with band energies (18 atoms, 32 k-points, bands at 3 k-points, spin-polarised): 2.3 min on 16 vCPUs (Intel Xeon)."]}}